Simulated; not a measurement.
{"formula": "HfTi2Bi", "space_group": "P4/mmm", "property": "optical response and colour of a metal", "method": {"name": "r²SCAN", "program": "dft", "known_error": "In our tests on 21 metals, its reflectance near 633 nm missed the measured one by 4 percentage points in the median, but by 19 to 28 in copper, TiN and AuAl₂, and in an earlier test by 38 in VN."}, "notes": ["The spectrum is that of independent particles, without local fields or spin–orbit coupling. The free electrons' damping isn't calculated, but taken as 0.1 eV. The transitions between bands are smeared by 0.1 eV, and their lifetimes, which would smooth peaks and dips, are left out.", "A reflectance is a flat surface's at normal incidence, and the colour is that of its mirror reflection in daylight. They and ε are means over polarisations. The film is free-standing and has that mean ε, and the sunlight is AM1.5G. The sphere is far smaller than the wavelength, and a value for a range is a mean over photon energy.", "These are the figures of the magnetic order that is given, and can change much with that order. The plasma energy and colour can be far off if the moments are false.", "The lowest plasmon is taken as the first energy at which ε₁ rises through zero with an ε₂ under 2, or under 5 if that zero is sharp. The strongest peak of energy loss can lie far higher. Over 8 eV ε₁ often grazes zero, so the plasmon can be many eV wide, and another zero could have counted. Its energy hasn't been tested against measurement.", "The remaining notes are on the crystal's structure and ground state.", "r²SCAN can give a metal moments that are too large, or that the real one lacks, and can choose the wrong order."], "structure": {"cell": {"a": 3.573, "c": 6.342}, "sites": [["Hf", "1a", 0, 0, 0], ["Ti", "2h", 0.5, 0.5, 0.2549], ["Bi", "1b", 0, 0, 0.5]], "relaxed_in": "r²SCAN", "starting_structure": "a calculated one from the Alexandria database"}, "values": {"unscreened_plasma_energy_of_free_electrons_eV": 2.44, "least_unscreened_plasma_energy_over_polarisations_eV": 2.33, "polarisation_of_plasmon_and_onset": "along c", "lowest_plasmon_eV": 17.83, "interband_onset_eV": null, "reflectance_percent": {"450 nm": 49, "550 nm": 52, "633 nm": 55, "650 nm": 55}, "permittivity_at_633_nm": {"ε1": 7.9, "ε2": 26}, "interband_ε2": {"0.5 eV": 34, "0.75 eV": 28, "1 eV": 26, "1.25 eV": 24, "1.5 eV": 23, "2 eV": 25, "3 eV": 18, "5 eV": 10}, "colour_CIELAB": {"L*": 78, "a*": 0, "b*": 4, "C*": 4}, "sunlight_absorbed_by_an_opaque_piece_percent": 48, "daylight_through_a_10_nm_film_percent": 20, "width_of_hyperbolic_range_eV": 0.0, "absorption_of_a_small_sphere_in_water_um2_per_um3": {"400 to 700 nm": 11, "700 to 1350 nm": 3.7}, "mean_interband_ε2_from_800_to_2500_nm": 26}, "ground_state": {"method": "r²SCAN", "program": "dft", "energy_above_hull_meV_per_atom": 49, "magnetic_order": "antiferromagnetic"}, "notes_on_the_results": {"notes": ["The free electrons' plasma energy is 2.44 eV (2.3 across c and 2.7 along c). The plasmon is given for light polarised along c, where the crystal conducts best. That polarisation's ε₁ first rises through zero at 0.38 eV, but with an ε₂ of 35 that is too damped to count as a plasmon. The lowest zero that is sharp, or has little loss, is the plasmon at 17.83 eV.", "For light polarised along c, the ε₂ of the transitions between bands is already over 1 at 0.3 eV, the lowest energy that is looked at, so no onset is given. A clear window, in which it stays under 1 just above the plasmon, is looked for only where the plasmon lies under 5 eV.", "At 633 nm, by axis, ε is 12 + 25i across c and −1.1 + 26i along c. Depending on the polarisation, it reflects 53% across c and 59% along c, a contrast of 6 points.", "The absorption of a small sphere of it in water has no strong, clear peak between 0.5 and 5 eV, but rises to 50 μm² per μm³ by 5 eV. The sphere's plasmon needs ε₁ near −3.5 and a small ε₂.", "From 1.91 eV to 2.49 eV, ε₁ is negative for one polarisation and positive for another, and that is the widest of several such stretches. But to count as hyperbolic it has to be larger in size than ε₂ in both, and no such range is 0.05 eV wide. Within that stretch it comes nearest at 2.20 eV, where ε is 8.7 + 23i across c and −2.5 + 19i along c."]}, "run_times": {"this_property": ["r²SCAN single point with independent-particle optics (8 atoms, 1,372 k-points, 143 bands, k·p interpolation between the k-points, spin-polarised): 1.7 min on 16 vCPUs (AMD EPYC)."]}}